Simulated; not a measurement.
{"step": "Mo(CO)6* → Mo(CO)5* + CO*", "face": "β-Mo₂N(001)", "about": "Part of a network of reactions for the thermal atomic layer deposition of Mo2N on itself. In rev-vdW-DF2 it had the lowest surface energy of 12 endings with the film's own formula, of 8 low-index faces that aren't polar, each in its smallest cell. In rev-vdW-DF2's tests of this slab with Cl, CO and an adatom, a finer k-mesh than the energies' moved an energy of adsorption by up to 0.03 eV (1.3%), a wider cell (where the site was the same) by 0.01 eV (0.4%), and more held layers by 0.01 eV (0.6%), where the percentages are of those energies' mean size. In rev-vdW-DF2 3.5% of the bulk crystal's phonon modes are imaginary, down to 125i cm⁻¹, so it may distort, though this slab didn't. By that functional's static energies this ending would take up more N wherever the film is stable, so a lone fragment here binds to a face that would probably be partly covered. Vibrations are taken on a rigid slab, so by the reduced mass the stretch of a bond to one of its N, other than H's, can be a quarter or more too low. The film is taken to be this form of the crystal, though it may grow in another, or be amorphous.", "method": "Plane-wave PAW DFT in our DFT code. rev-vdW-DF2 made the structures and vibrations, from starts that learned potentials proposed, and r²SCAN+rVV10, optB88-vdW and RPBE are single points on those structures. optB88-vdW is close kin to rev-vdW-DF2, so their agreement shows little, and RPBE has no dispersion, so it binds large fragments too weakly. A star marks what is adsorbed. Each fragment is alone in its cell on a clean face, where a film that grows is crowded and rough. Energies are electronic, with no zero-point energy unless they say so. The slab is Mo108N54, with its lowest 108 atoms held, in a cell of 1.62 nm² by 30 Å, with a dipole correction. Its k-mesh is 2×2 shifted for structures and 2×2 shifted for energies, which are extrapolated from a Gaussian smearing of 0.2 eV. Each energy had a search for lower electronic states. rev-vdW-DF2's also tested for a magnet, and the other methods have spin only where it found one. Wavenumbers are with the slab held still, so by the reduced mass the stretch of a bond to one of its atoms is too low, by up to about half where that atom is much the lighter. Reactants and products are each at their lowest found, and apart, from runs that aren't among those timed here. For a metal complex that any cycle doses, a whole silane, H2, O2, O3 and N2O, that is only among the forms in which it lands from the gas. Free molecules and solids were relaxed in rev-vdW-DF2 too, in cells and meshes of their own, and each method has one cutoff for them and the slab. Atoms count as bonded within 1.22 times the sum of their covalent radii plus 0.1 Å, and hollows of different stacking aren't told apart.", "search": "The learned potential PET-MAD began 36 scans and 80 guesses with the bonds half made, and refined the lowest, which it also tried at 24 other places. Another learned potential climbed from 32 copies of the lowest tops. DFT tried 4 of the lowest paths, and a lower one may exist. Moves between sites and conformers are taken to be faster than the step. One calculator jumped between all these structures, which is the likely cause of any warning on its trajectory's energy.", "known_errors": ["Against 15 barriers of small molecules on Ru, Rh, Ir and NiAl, derived from measurements (three are those of functionals that match molecular beams, one of them RPBE), the mean absolute error was 0.41 eV (46% of the mean size) in rev-vdW-DF2, 0.50 (55%) in r²SCAN+rVV10, 0.35 (39%) in optB88-vdW and 0.16 (18%) in RPBE. On average rev-vdW-DF2 put the 7 from the gas 0.56 eV (77%) too low, the 5 splittings on the surface 0.29 eV (31%) too low and the 3 recombinations 0.28 eV (22%) too high. In rev-vdW-DF2, 29 differences between them of over 0.2 eV (0.87 on average) were 58% off, and 86% had the right sign. So rev-vdW-DF2 missed our pass mark (0.2 eV and 25%, with differences under 50% off and 85% right in sign). RPBE met it. Trends between faces are barely tested. No measured case had a halogen, a precursor or a large ligand, or was on Mo or a silicide.", "In all 26 whole reactions that were checked against tabulated enthalpies (of metal halides, carbonyls and RuO₄), all four methods put the way from the gaseous precursor to the film too far uphill, by a mean 1.6 to 1.9 eV a molecule (47% to 57% of the mean size). Their spread doesn't show this error, and how it's shared among the steps is unknown.", "A random 162 steps were searched again on PET-MAD alone, about three times as hard and from another seed. In rev-vdW-DF2 its top was over 0.1 eV lower (about 14% of a typical barrier) in 24, and that much higher in 11. Only 10 of the lower ones were converged saddles that lead to the products, and those were at most 0.5 eV lower.", "As a test of the program alone, VASP made r²SCAN+rVV10 single points on the same structures for 1099 steps of smaller fragments without spin. Its barriers differed from our DFT code's by a mean 0.004 eV (0.6% of their mean size), and by at most 0.03."], "outcome": "On the lowest proposed path DFT couldn't converge this step's saddle, so the barrier is only an estimate, which may be too high or too low. The top is no stationary point: DFT relaxed it with its reacting coordinates held where PET-MAD's path was highest, and with springs on any other bond within the adsorbate that was about to part. Its distances from the slab were held too, as a first relaxation slid away from that point or was otherwise unsound. ", "reaction_energy_eV": {"rev-vdW-DF2": -1.55, "r²SCAN+rVV10": -1.59, "optB88-vdW": -1.38, "RPBE": -1.34, "range": "0.25 eV, 17% of their mean size (0.21 eV without RPBE)", "signs": "agree"}, "in_rev-vdW-DF2": {"apart": {"Mo(CO)6*": "Mo to 1 Mo; C to 2 Mo; O to 2 Mo (×2); O to 1 Mo; C to 3 Mo", "Mo(CO)5*": "Mo to 4 Mo and 1 N; C to 3 Mo (×2); O to 2 Mo (×2)", "CO*": "C to 4 Mo; O to 1 Mo"}, "at_the_top": {"bonds_to_the_slab_Å": {"Mo1–Mo(s)": [2.97, 3.29], "O3–Mo(s)": [2.27], "C4–Mo(s)": [2.1, 2.14, 2.56, 2.61], "O5–Mo(s)": [2.26, 2.3], "C12–Mo(s)": [2.1, 2.17, 2.69], "O13–Mo(s)": [2.19, 2.21]}, "own_bonds_Å": {"Mo1–C2": 1.98, "C2–O3": 1.2, "C4–O5": 1.32, "Mo1–C6": 2.02, "C6–O7": 1.16, "Mo1–C8": 1.96, "C8–O9": 1.16, "Mo1–C10": 2.09, "C10–O11": 1.15, "Mo1–C12": 2.25, "C12–O13": 1.35}, "bader_charge_e": -2.57, "bader_charges_e": {"Mo1": 1.29, "C2": 0.58, "O3": -1.2, "C4": -0.08, "O5": -1.11, "C6": 0.83, "O7": -1.1, "C8": 0.83, "O9": -1.11, "C10": 0.88, "O11": -1.11, "C12": -0.17, "O13": -1.09}, "work_function_eV": {"clean": 4.16, "with_it": 4.92}, "d_band_centre_of_the_bonded_atoms_when_clean_eV": -0.31, "largest_move_of_a_slab_atom_Å": 0.34, "wavenumbers_cm-1": "35i 29 38 51 64 66 75 82 105 118 136 222 241 276 299 336 351 360 366 377 394 406 419 447 450 464 480 485 487 498 543 554 589 1057 1147 1652 1943 1968 2006", "structure_Å": "Mo1 0.00 0.00 2.52; C2 -1.95 -0.04 2.19; O3 -3.12 -0.22 2.03; C4 0.93 -2.22 0.86; O5 1.78 -3.07 1.39; C6 -0.37 -1.20 4.10; O7 -0.56 -1.83 5.05; C8 -0.10 1.61 3.63; O9 -0.15 2.57 4.27; C10 2.00 -0.28 3.04; O11 3.07 -0.46 3.41; C12 0.88 1.42 1.02; O13 1.82 2.35 1.29; Mo(s) -0.82 1.67 -0.19; Mo(s) 1.26 -0.36 -0.14; Mo(s) -3.17 -0.35 -0.24; Mo(s) 3.25 -2.53 -0.30; Mo(s) -0.83 -2.46 -0.27; Mo(s) 1.22 -4.52 -0.25; Mo(s) 1.20 3.77 -0.25; Mo(s) 3.24 1.79 -0.31"}}, "notes": ["Whatever has over nine atoms other than H is in a wider cell than the rest. Each energy is taken against its own cell's clean slab."], "run_times": ["a search for a fragment's poses with the learned potential PET-MAD (175 atoms): 4,704 s on 16 vCPUs (AMD EPYC).", "a search for a step's saddles with the learned potential PET-MAD (175 atoms): 9,821 s on 16 vCPUs (Intel Xeon).", "rev-vdW-DF2 search for a saddle and its ends in our DFT code, with the learned potential PET-MAD choosing the steps, 3 runs (175 atoms): 2,017 to 42,832 s each on 16 vCPUs (AMD EPYC, Intel Xeon).", "rev-vdW-DF2 relaxation of a slab in our DFT code (162 atoms): 446 s on 16 vCPUs (Intel Xeon).", "rev-vdW-DF2 single point on a slab in our DFT code, with a search for lower electronic states, 3 runs (162 to 175 atoms): 199 to 1,062 s each on 16 vCPUs (AMD EPYC, Intel Xeon).", "r²SCAN+rVV10 single point on a slab in our DFT code, with a search for lower electronic states, 2 runs (162 to 175 atoms): 383 to 519 s each on 16 vCPUs (Intel Xeon).", "optB88-vdW single point on a slab in our DFT code, with a search for lower electronic states, 2 runs (162 to 175 atoms): 114 to 121 s each on 16 vCPUs (AMD EPYC).", "RPBE single point on a slab in our DFT code, with a search for lower electronic states, 2 runs (162 to 175 atoms): 101 to 130 s each on 16 vCPUs (Intel Xeon).", "searches for saddles and their ends with a learned potential, and not DFT (175 atoms): 31 s on one shared H100.", "rev-vdW-DF2 relaxation of a held top in our DFT code, with the learned potential PET-MAD choosing the steps (175 atoms): 1,541 s on 16 vCPUs (AMD EPYC).", "rev-vdW-DF2 force constants of an adsorbate by finite differences in our DFT code, 3 runs (175 atoms): 2,193 to 3,023 s each on 16 vCPUs (AMD EPYC, Intel Xeon)."]}